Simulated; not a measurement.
{"step": "CH3CCCCH3* → CH3CCCCH2* + H*", "face": "RhAl(110)", "about": "Part of a network of reactions for the thermal atomic layer deposition of RhAl on itself. The slab was cut from the crystal at rev-vdW-DF2's lattice (a = 2.990 Å), and is 6.4 Å thick, with its lowest 50% of atoms held and Al and Rh outermost. In rev-vdW-DF2 it had the lowest surface energy of 8 endings of 5 low-index faces that aren't polar, each in its smallest cell, at chemical potentials midway between those of the film's equilibria with its two neighbouring solids. In rev-vdW-DF2's tests of this slab with Cl, CO and an adatom, a finer k-mesh than the energies' moved an energy of adsorption by up to 0.04 eV (2.3%), a wider cell (where the site was the same) by 0.009 eV (0.5%), and more held layers by 0.06 eV (3.7%), where the percentages are of those energies' mean size.", "method": "Plane-wave PAW DFT in our DFT code. rev-vdW-DF2 made the structures and vibrations, from starts that learned potentials proposed, and r²SCAN+rVV10, optB88-vdW and RPBE are single points on those structures. optB88-vdW is close kin to rev-vdW-DF2, so their agreement shows little, and RPBE has no dispersion, so it binds large fragments too weakly. A star marks what is adsorbed. Each fragment is alone in its cell on a clean face, where a film that grows is crowded and rough. Energies are electronic, with no zero-point energy unless they say so. The slab is Al32Rh32, with its lowest 32 atoms held, in a cell of 1.01 nm² by 25 Å, with a dipole correction. Its k-mesh is 2×2 shifted for structures and 3×3 for energies, which are extrapolated from a Gaussian smearing of 0.2 eV. Each energy had a search for lower electronic states. rev-vdW-DF2's also tested for a magnet, and the other methods have spin only where it found one. Wavenumbers are with the slab held still, so by the reduced mass the stretch of a bond to one of its atoms is too low, by up to about half where that atom is much the lighter. Reactants and products are each at their lowest found, and apart, from runs that aren't among those timed here. Atoms count as bonded within 1.22 times the sum of their covalent radii plus 0.1 Å, and hollows of different stacking aren't told apart.", "search": "The learned potential PET-MAD began 18 scans and 40 guesses with the bonds half made, and refined the lowest, which it also tried at 24 other places. Another learned potential climbed from 32 copies of the lowest tops. DFT tried 3 of the lowest paths, and a lower one may exist. Moves between sites and conformers are taken to be faster than the step. One calculator jumped between all these structures, which is the likely cause of any warning on its trajectory's energy.", "known_errors": ["Against 15 barriers of small molecules on Ru, Rh, Ir and NiAl, derived from measurements (three are those of functionals that match molecular beams, one of them RPBE), the mean absolute error was 0.41 eV (46% of the mean size) in rev-vdW-DF2, 0.50 (55%) in r²SCAN+rVV10, 0.35 (39%) in optB88-vdW and 0.16 (18%) in RPBE. On average rev-vdW-DF2 put the 7 from the gas 0.56 eV (77%) too low, the 5 splittings on the surface 0.29 eV (31%) too low and the 3 recombinations 0.28 eV (22%) too high. In rev-vdW-DF2, 29 differences between them of over 0.2 eV (0.87 on average) were 58% off, and 86% had the right sign. So rev-vdW-DF2 missed our pass mark (0.2 eV and 25%, with differences under 50% off and 85% right in sign). RPBE met it. Trends between faces are barely tested. No measured case had a halogen, a precursor or a large ligand, or was on Mo or a silicide.", "A random 162 steps were searched again on PET-MAD alone, about three times as hard and from another seed. In rev-vdW-DF2 its top was over 0.1 eV lower (about 14% of a typical barrier) in 24, and that much higher in 11. Only 10 of the lower ones were converged saddles that lead to the products, and those were at most 0.5 eV lower.", "As a test of the program alone, VASP made r²SCAN+rVV10 single points on the same structures for 1099 steps of smaller fragments without spin. Its barriers differed from our DFT code's by a mean 0.004 eV (0.6% of their mean size), and by at most 0.03."], "outcome": "The top is a saddle that was converged on DFT's forces, with a negative curvature along its mode. DFT relaxations from its two sides gave the structures before and after it. Those could stop at 0.05 eV/Å, so either may be a shelf and no true minimum.", "top_above_the_reactants_eV": {"rev-vdW-DF2": 0.73, "r²SCAN+rVV10": 0.72, "optB88-vdW": 0.82, "RPBE": 0.9, "range": "0.18 eV, 23% of their mean size (0.10 eV without RPBE)"}, "reaction_energy_eV": {"rev-vdW-DF2": -0.05, "r²SCAN+rVV10": -0.15, "optB88-vdW": 0.05, "RPBE": -0.06, "range": "0.20 eV, of values near zero (0.20 eV without RPBE)", "signs": "differ"}, "rates": {"about": "By transition-state theory, at kT/h over the highest in free energy of the top and the two sides, with no tunnelling, diffusion or count of equivalent paths. Where two fragments meet, a constant is per site, and is to be multiplied by both coverages. The adsorbate's atoms vibrate harmonically on a rigid slab, with imaginary modes and those under 50 cm⁻¹ raised to that, which understates the entropy of what is loosely bound.", "°C": [200, 300, 400], "forward": {"rev-vdW-DF2_zero_point_change_to_the_top_eV": -0.14, "rev-vdW-DF2_prefactor_over_the_top_at_300_°C_per_s": "2.6e+12", "log10_rate_constant_per_s": {"rev-vdW-DF2": [6.1, 7.3, 8.1], "r²SCAN+rVV10": [6.2, 7.3, 8.1], "optB88-vdW": [5.1, 6.4, 7.4], "RPBE": [4.2, 5.7, 6.7], "range": [2.0, 1.6, 1.4], "range_without_RPBE": [1.1, 0.9, 0.7]}}, "backward": {"rev-vdW-DF2_zero_point_change_to_the_top_eV": 0.02, "rev-vdW-DF2_prefactor_over_the_top_at_300_°C_per_s": "1.9e+12", "log10_rate_constant_per_s": {"rev-vdW-DF2": [3.8, 5.3, 6.3], "r²SCAN+rVV10": [2.8, 4.5, 5.7], "optB88-vdW": [3.9, 5.4, 6.4], "RPBE": [1.8, 3.6, 4.9], "range": [2.1, 1.8, 1.5], "range_without_RPBE": [1.1, 0.9, 0.7]}}}, "in_rev-vdW-DF2": {"apart": {"CH3CCCCH3*": "C to 1 Al and 1 Rh (×3)", "CH3CCCCH2*": "C to 1 Rh; C to 2 Al and 1 Rh (×2)", "H*": "H to 1 Al and 2 Rh"}, "along_the_path": {"before": {"eV_against_the_top_on_the_structures_mesh": -0.77, "parting_C8–H11_Å": 1.1, "bonded": "C to 1 Al and 1 Rh (×3)"}, "top": {"eV_against_the_top_on_the_structures_mesh": 0.0, "parting_C8–H11_Å": 1.62, "bonded": "C to 1 Al and 1 Rh (×3); C to 1 Rh; H to 1 Rh"}, "after": {"eV_against_the_top_on_the_structures_mesh": -0.54, "parting_C8–H11_Å": 2.76, "bonded": "C to 1 Al and 1 Rh (×3); C to 1 Rh; H to 1 Al and 2 Rh"}}, "at_the_top": {"bonds_to_the_slab_Å": {"C5–Al(s)": [2.19], "C5–Rh(s)": [2.23], "C6–Rh(s)": [2.09], "C6–Al(s)": [2.46], "C7–Al(s)": [2.02], "C7–Rh(s)": [2.3], "C8–Rh(s)": [2.33], "H11–Rh(s)": [1.63]}, "own_bonds_Å": {"C1–C5": 1.51, "C5–C6": 1.34, "C6–C7": 1.39, "C7–C8": 1.47}, "bader_charge_e": -1.24, "bader_charges_e": {"C1": 0.05, "C5": -0.36, "C6": -0.38, "C7": -0.54, "C8": -0.07}, "work_function_eV": {"clean": 5.05, "with_it": 4.37}, "d_band_centre_of_the_bonded_atoms_when_clean_eV": -1.61, "largest_move_of_a_slab_atom_Å": 0.23, "wavenumbers_cm-1": "825i 102 129 150 190 217 296 312 335 358 378 444 510 546 760 830 968 994 1025 1074 1108 1214 1340 1414 1414 1420 1621 1870 2917 2952 2989 2992 3051", "structure_Å": "C1 0.00 0.00 2.95; H2 0.02 0.82 3.69; H3 -1.05 -0.25 2.73; H4 0.47 -0.89 3.40; C5 0.74 0.38 1.69; C6 1.62 1.40 1.59; C7 2.19 2.66 1.53; C8 3.40 3.21 2.15; H9 3.94 2.52 2.82; H10 3.25 4.19 2.62; H11 4.85 3.55 1.50; Al(s) -0.25 1.35 -0.01; Rh(s) 0.84 -1.01 -0.05; Rh(s) 2.65 1.23 -0.22; Al(s) 1.39 3.83 0.08; Rh(s) 4.20 3.69 0.01"}}, "run_times": ["a search for a fragment's poses with the learned potential PET-MAD (75 atoms): 344 s on 16 vCPUs (AMD EPYC).", "a search for a step's saddles with the learned potential PET-MAD (75 atoms): 701 s on 16 vCPUs (AMD EPYC).", "rev-vdW-DF2 search for a saddle and its ends in our DFT code, with the learned potential PET-MAD choosing the steps (75 atoms): 671 s on 16 vCPUs (Intel Xeon).", "rev-vdW-DF2 relaxation of a slab in our DFT code (64 atoms): 21 s on 16 vCPUs (AMD EPYC).", "rev-vdW-DF2 single point on a slab in our DFT code, with a search for lower electronic states, 3 runs (64 to 75 atoms): 12 to 153 s each on 16 vCPUs (AMD EPYC).", "r²SCAN+rVV10 single point on a slab in our DFT code, with a search for lower electronic states, 2 runs (64 to 75 atoms): 72 to 434 s each on 16 vCPUs (AMD EPYC, Intel Xeon).", "optB88-vdW single point on a slab in our DFT code, with a search for lower electronic states, 2 runs (64 to 75 atoms): 21 to 84 s each on 16 vCPUs (AMD EPYC, Intel Xeon).", "RPBE single point on a slab in our DFT code, with a search for lower electronic states, 2 runs (64 to 75 atoms): 18 to 28 s each on 16 vCPUs (AMD EPYC).", "searches for saddles and their ends with a learned potential, and not DFT (75 atoms): 25 s on one shared H100.", "rev-vdW-DF2 force constants of an adsorbate by finite differences in our DFT code, 2 runs (75 atoms): 283 to 762 s each on 16 vCPUs (AMD EPYC, Intel Xeon)."]}